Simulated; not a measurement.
{"formula": "CoS2", "space_group": "Pa-3", "property": "relaxed structure and ground state", "method": {"name": "PBE", "program": "VASP 6.6.1", "in_general": "The crystal is relaxed with density functional theory in VASP, a plane-wave PAW code, using PBE, a GGA functional, with spin. DFT starts from a learned potential's guess (PET-MAD or PET-OMat) where that lies near the starting structure, and from the starting structure too where the guess goes far. A few collinear magnetic orders are tried wherever a moment survives, and the relaxation keeps the starting symmetry unless such an order lowers it. All this is at 0 K, for perfectly ordered crystals, without zero-point energy, spin–orbit coupling, a Hubbard U or long-range dispersion forces. VASP gives the energies, forces and stresses, and our own optimiser moves the atoms and the cell, with the stress corrected for the finite cutoff.", "caveats": ["The ground state's runs didn't search the filling of the open d or f shell, so a state of lower energy, perhaps with a gap, may have been missed."]}, "notes": ["The Co ions lie on a symmetry axis with their d level partly filled, and no run started from a Jahn–Teller distortion that alternates from ion to ion. So PBE could have missed a gap that needs such a distortion, or an order of the orbitals or charges."], "structure": {"cell": {"a": 5.508}, "sites": [["Co", "4a", 0, 0, 0], ["S", "8c", 0.3875, 0.3875, 0.3875]], "relaxed_in": "PBE", "starting_structure": "a measured one from the Crystallography Open Database", "before_relaxation": {"space_group": "Pa-3", "cell": {"a": 5.538}, "sites": [["Co", "4a", 0, 0, 0], ["S", "8c", 0.3899, 0.3899, 0.3899]]}}, "values": {"volume_Å3_per_atom": 13.93, "density_g_per_cm3": 4.89, "formation_energy_eV_per_atom": -0.359, "band_gap_eV": 0.0, "magnetic_order": "ferromagnetic", "net_spin_moment_μB_per_formula_unit": 1.0, "largest_atomic_spin_moment_μB": 0.9}, "measured": ["Measured at an unlisted temperature: a = 5.538 Å (Nowack et al., Acta Crystallographica B, 1991; COD 9007682). The relaxed volume is 1.6% smaller. In the measured cell, the relaxed fractional coordinates put every atom within 0.03 Å of its measured place."], "notes_on_the_results": {"notes": ["Relaxed CoS₂: space group Pa-3, 12 atoms in the primitive cell, 13.93 Å³ per atom, 4.89 g/cm³", "Neighbours: Co has 6 S at 2.31 Å [CoS₆ octahedron, angles 86 to 94°]. S has 1 S at 2.15 Å and 3 Co at 2.31 Å. The shortest Co–Co distance is 3.89 Å.", "Formation energy: −0.359 eV per atom, from ferromagnetic hcp Co (space group P6_3/mmc) and orthorhombic S₈ (space group Fddd).", "Magnetism: ferromagnetic, with a net moment of 1.00 μB per formula unit (μ₀M = 0.279 T). The moments within atomic spheres, whose radii are about 0.4 of each atom's shortest bond and so grow with it, are Co 0.90, S 0.03 μB.", "This is the lowest state found from 13 collinear starts. On the structure relaxed from parallel spins, rougher runs with fewer k-points give the states these energies in meV per Co, by the share of Co–Co pairs that are opposed: parallel, 0; 1/3 at 3.89 Å and 1/3 at 5.51 Å, +31; 1/4 at 3.89 Å and half at 5.51 Å, +32; half at 3.89 Å and 2/3 at 5.51 Å (0.7 μB on Co), +52. With each relaxed and with the full k-points, the best other state of short period (2/3 at 3.89 Å and none at 5.51 Å) lies 49 meV per Co higher. An order that turns over less often, as with two layers up and two down, or unevenly, as with one spin in four, lies closer to parallel spins, at +30 meV per Co with the full k-points, but isn't counted as the best other state. At least one more order whose period is longer than the shortest in its direction lies closer too, and isn't counted either. The list leaves out further states, from +55 up.", "Band gap (PBE): none, so it is a metal. The density of states at the Fermi level, averaged over about 0.1 eV, is 0.35 per eV per atom. Its spin polarisation is 97%, in favour of the majority spin. It is on the verge of being a half-metal, and isn't counted as one: the minority spin has a gap of 1.25 eV, with the Fermi level within 0.05 eV of its upper edge."]}, "run_times": {"this_calculation": ["VASP, PBE single point, 8 runs (12 atoms): from 25 s (128 k-points, light settings) to 2.6 min (250 k-points, spin-polarised) on 16 vCPUs, summing to 11 min.", "VASP, PBE single point, 9 runs (spin-polarised): from 96 s (24 atoms, 64 k-points, light settings) to 5.9 min (48 atoms, 32 k-points, light settings) on 32 vCPUs, summing to 29 min.", "The learned potential PET-OMat, finite-difference Hessian to precondition DFT's relaxation, 4 runs: from 8 s to 11 s (both of those: 12 atoms) on 4 vCPUs (AMD EPYC), summing to 39 s.", "VASP, PBE relaxation, 3 runs (12 atoms, spin-polarised): from 2.0 min (128 k-points, 2 steps) to 3.7 min (250 k-points, 2 steps) on 16 vCPUs, summing to 8.6 min.", "VASP, PBE relaxation (24 atoms, 64 k-points, spin-polarised, 2 steps): 7.5 min on 32 vCPUs (AMD EPYC).", "VASP, PBE single point with band energies (12 atoms, 250 k-points, bands at 78 k-points, spin-polarised): 4.5 min on 16 vCPUs (AMD EPYC).", "Together these used 26 vCPU-hours."]}}